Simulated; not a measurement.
{"formula": "K2EuIO6", "space_group": "Fm-3m", "property": "refractive index and optical absorption", "method": {"name": "r²SCAN by independent particles, moved to HSE06's gap, without excitons, local fields, phonons or spin–orbit coupling", "program": "dft", "known_error": "We have no test on magnets, and in our tests on 54 other crystals with direct gaps over 1.2 eV, it missed the refractive index measured below the gap by 3% on average."}, "notes": ["Spin–orbit coupling, which is left out, splits a partly filled f shell, and may change the gap and this spectrum markedly.", "The onsets share the error of HSE06's gap. We have no test on trivalent europium, whose empty 4f level may set the gap, and in our tests on three chalcogenides of divalent europium, whose gaps start from 4f levels, HSE06 was 1 to 1.5 eV narrower than the measured gap.", "The remaining notes are on the crystal's structure and ground state.", "r²SCAN puts Eu's filled 4f levels too high, which narrows the gap of a compound of divalent Eu or closes it, and its volume can be 5% too small. It also binds trivalent Eu too weakly, by about 0.6 eV for each Eu atom beyond its usual error, in our test against measurement.", "Beside the open 4f shell of trivalent Ce, Eu or Yb, the gap in r²SCAN usually opens at the 4f levels, and was 4 to 8 times too narrow in our tests on five oxides.", "r²SCAN can choose the wrong magnetic order, or give one to a crystal that really has none."], "caution": "Some of these results are doubtful; see the notes after them.", "values": {"refractive_index_at_long_wavelengths": 1.84, "electronic_permittivity": 3.37, "refractive_index_at_589_nm": 1.9, "abbe_number": 11, "onset_of_direct_absorption_at_1_per_μm_eV": 3.0, "onset_above_band_gap_eV": 0.23, "onset_of_direct_absorption_at_10_per_μm_eV": 3.08, "direct_absorption_at_589_nm_per_μm": 0, "efficiency_of_an_ideal_solar_cell_0.5_μm_thick_by_direct_absorption_percent": 4.2}, "structure": {"cell": {"a": 8.326}, "sites": [["K", "8c", 0.25, 0.25, 0.25], ["Eu", "4a", 0, 0, 0], ["I", "4b", 0.5, 0.5, 0.5], ["O", "24e", 0.2741, 0, 0]], "relaxed_in": "r²SCAN", "starting_structure": "a guess, made by putting other elements into another crystal's structure, and relaxing or resizing it with learned potentials"}, "ground_state": {"method": "r²SCAN", "program": "dft", "energy_above_hull_meV_per_atom": 0, "magnetic_order": "ferromagnetic", "kind_of_order_is_decided_in_this_method": false}, "notes_on_the_results": {"notes": ["Every transition is moved up by 2.58 eV, which makes the least direct gap 2.97 eV, as in HSE06. The band gap in HSE06 is 2.77 eV, and without phonons nothing is absorbed between the two.", "The transition across r²SCAN's least direct gap, at L, is forbidden or nearly so: its Kane energy 2|p|²/m is under 0.01 eV. No transition at that point up to 3.0 eV higher has a mean Kane energy of 1 eV.", "The polarisations' onsets lie close together: their spread, from where one reaches 1 per μm to where all do, is 0.05 eV.", "Up to 10 eV, the mean ε₂, smoothed by 0.1 eV, has 6 peaks, of which the lowest in energy and the most prominent are 2.7 at 3.2 eV, 0.51 at 4.6 eV, 1.8 at 7.7 eV and 2.7 at 9.0 eV.", "Sunlight (AM1.5G) offers 3.4 mA/cm² above the band gap of 2.77 eV, of which a film 500 nm thick on a mirror, with no reflection at its front, absorbs 1.9 by direct transitions. With only the radiative loss of a perfect absorber with that gap, a film's efficiency would be 4.2%. That is as uncertain as the absorption near the edge.", "The shift exceeds the gap that it corrects, so the strength of the absorption near the edge is uncertain. Where that absorption is strong, the index is uncertain too, even at long wavelengths. In a magnet one shift for all transitions is crude, and those within an ion's own shell, which colour many such crystals, are missing. Its magnetic order, with its orbitals, has less symmetry than the given structure, and so adds to any difference between polarisations. Domains, or warmth, would average that part out. If p, d or f levels of I form a band edge, spin–orbit coupling mixes them, which can brighten a weak or forbidden transition, though not one that parity forbids. r²SCAN misplaces the f levels of Eu, so the transitions from or to them are unreliable.", "The order of its spins splits polarisations that the given structure makes alike, so the spread of the onsets is unsure, and the birefringence may owe something to that order.", "The remaining notes are on the crystal's structure and ground state.", "Its Eu has a moment of about 6 μB, which marks it as trivalent, or nearly so. The real trivalent ion has no moment in its ground state, since its orbital moment, which is left out here, cancels its spin. r²SCAN also puts its one empty majority-spin 4f level at or just above the Fermi level, which closes any real gap or makes it far too narrow.", "The magnetic order is undecided, since the lowest states are too close to rank with confidence."]}, "run_times": {"this_property": ["HSE06 single point (10 atoms, 4×4×4 k-mesh, spin-polarised): 23 s on 16 vCPUs (Intel Xeon).", "r²SCAN single point with independent-particle optics (10 atoms, 7×7×7 k-mesh, 91 bands, k·p interpolation between the k-points, spin-polarised): 1.8 min on 4 vCPUs (Intel Xeon).", "r²SCAN single point with independent-particle optics (10 atoms, 7×7×7 k-mesh, 1 k-point for the optics, 25 empty bands, spin-polarised): 87 s on 4 vCPUs (Intel Xeon).", "Together these used 19 vCPU-minutes."]}}